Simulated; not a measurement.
{"formula": "C9H9BrO", "space_group": "P2_1/c", "property": "Bader charges", "method": {"name": "r²SCAN+rVV10, with Bader's analysis of the density", "program": "our DFT code", "known_error": "In our tests on over 100 crystals, our DFT code's and VASP's mean charges of an element differed by 0.01 e in the median, and by about 0.3 e at most, in perchlorates, where our DFT code's match a calculation with all the electrons."}, "notes": ["Sites are numbered by element in the order of the structure's list, and are given only where an element's atoms differ by 0.05 e or more.", "A Bader charge is not an oxidation state: in a salt it's usually smaller, and in an alloy it also counts how the atoms share the space.", "Our own script averages the atoms' charges, and gives any maximum of the density on a bond between two like atoms of a non-metal or metalloid to those atoms.", "The remaining notes are on the crystal's structure and ground state.", "In a crystal of molecules, the gap in r²SCAN+rVV10 was typically 35 to 45% narrower than by G₀W₀ in our tests."], "values": {"mean_charges_e": {"C": 0.03, "H": 0.12, "O": -1.22, "Br": -0.19}, "charges_of_unlike_sites_e": {"C1": 0.01, "C2": -0.05, "C3": -0.04, "C4": -0.05, "C5": -0.02, "C6": -0.05, "C7": -0.04, "C8": 0.57, "C9": -0.04, "H1": 0.05, "H2": 0.05, "H3": 0.04, "H4": 0.06, "H5": 0.08, "H6": 0.06, "H7": 0.05, "H8": 0.07, "H9": 0.65}, "mean_basin_volumes_Å3": {"C": 9.9, "H": 6.0, "O": 16.8, "Br": 36.8}}, "structure": {"cell": {"a": 11.906, "b": 4.87, "c": 15.872, "beta": 120.76}, "sites": [["C", "4e", 0.1076, 0.0577, 0.1369], ["C", "4e", 0.1198, 0.717, 0.2691], ["C", "4e", 0.171, 0.5865, 0.7346], ["C", "4e", 0.201, 0.6035, 0.3616], ["C", "4e", 0.2287, 0.1377, 0.1326], ["C", "4e", 0.3013, 0.5057, 0.7921], ["C", "4e", 0.3318, 0.6813, 0.4179], ["C", "4e", 0.333, 0.2078, 0.2386], ["C", "4e", 0.3836, 0.6227, 0.883], ["H", "4e", 0.0191, 0.6496, 0.2245], ["H", "4e", 0.0402, 0.5739, 0.5763], ["H", "4e", 0.0544, 0.2417, 0.1367], ["H", "4e", 0.1635, 0.052, 0.8897], ["H", "4e", 0.2633, 0.5345, 0.6081], ["H", "4e", 0.3157, 0.0854, 0.7573], ["H", "4e", 0.3935, 0.587, 0.4891], ["H", "4e", 0.4859, 0.565, 0.9247], ["H", "4e", 0.4911, 0.1286, 0.7509], ["O", "4e", 0.4627, 0.1882, 0.2593], ["Br", "4e", 0.2005, 0.0681, 0.539]], "relaxed_in": "r²SCAN+rVV10", "starting_structure": "a measured one from the Crystallography Open Database"}, "ground_state": {"method": "r²SCAN+rVV10", "program": "our DFT code", "energy_above_hull_meV_per_atom": 163, "magnetic_order": "none"}, "notes_on_the_results": {"notes": ["The remaining notes are on the crystal's structure and ground state.", "Its volume ends 7% smaller than in the measured structure from which it began. The calculation leaves out thermal and zero-point expansion."]}, "run_times": {"this_property": ["Our DFT code, r²SCAN+rVV10 single point with Bader charges (80 atoms, 48 k-points): 37 s on 16 vCPUs (AMD EPYC)."]}}